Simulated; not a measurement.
{"material": "amorphous Si₆₀Al₃₄Y₆ oxynitride with 33% N", "family": "silicate, aluminate and oxynitride glasses", "design": {"Al": 34, "Mg": 0, "Sr": 0, "La": 0, "Y": 6, "Sc": 0, "Ta": 0, "Ti": 0, "nitrogen": 33}, "nominal_atomic_percent": {"Si": 23.57, "Al": 13.36, "Y": 2.36, "O": 40.67, "N": 20.03}, "method": "A learned potential (a NEP fitted to r²SCAN) cooled 16 melts of about 401 atoms from 3911 K at 7 K/ps in LAMMPS. Anions were kept from pairing in the melts, and any percentage of N in the name is of the anions. The densities and neighbours are the potential's, at 300 K, over the 16 that stayed amorphous. The mean coordination counts the anions around a cation, which lie within 2.4 Å of Al, 2.1 Å of Si and 3 Å of Y, or 0.1 Å more for nitrogen. The neighbours are counted in the same way. The rest are means over small cells, which the potential quenched faster. r²SCAN in the DFT code relaxed the atoms without spin, in a cell whose volume the potential had set, and HSE06 was run on the result. A gap lies between a cell's highest filled and lowest empty levels at Γ, so tail and defect states count. The formation energy is from the elements' crystals and O₂ and N₂ molecules, with no correction. The quench is many orders of magnitude faster than any real melt's, and the glass has no hydrogen or pores, so a deposited film may be denser or lighter. This composition may crystallise, unmix or lose nitrogen when it is really melted.", "check_against_measurements": {"summary": "This method's density was compared with 56 measurements on bulk silicate, aluminate and oxynitride glasses, of which 23 were new after the potential's last refit. It was 4% low on average and 11% low at worst, in the only glass with Ta, and a change between two glasses was off by 3.7% (root mean square). Only one glass had Ti, and every one with nitrogen also had Mg, Sr, Sc, Y or La. The number density is the same quantity over the known mean mass, so it has the same errors. No deposited film was compared, and nor was any gap, formation energy or coordination number.", "properties": {"density": {"bar": "met", "least_change_taken_as_resolved": "8%"}, "number density": {"bar": "met", "least_change_taken_as_resolved": "8%"}}}, "density_g_per_cm3": {"mean": 2.927, "standard_error": 0.01}, "atoms_per_nm3": {"mean": 81.491, "standard_error": 0.284}, "mean_coordination": {"mean": 4.247, "standard_error": 0.006}, "formation_energy_ev_per_atom": {"mean": -2.341, "standard_error": 0.012}, "r2scan_gap_ev": {"mean": 3.72, "standard_error": 0.152}, "hse06_gap_ev": {"mean": 4.661, "standard_error": 0.155}, "each_glass_density_g_per_cm3": [2.871, 2.955, 2.849, 2.937, 2.881, 2.963, 2.973, 2.933, 2.907, 2.95, 2.971, 2.915, 2.998, 2.929, 2.911, 2.895], "neighbours": {"Al": {"O": {"number": 2.954, "distance_angstrom": 1.826}, "N": {"number": 1.284, "distance_angstrom": 1.896}}, "Si": {"O": {"number": 2.171, "distance_angstrom": 1.65}, "N": {"number": 1.835, "distance_angstrom": 1.729}}, "Y": {"O": {"number": 5.159, "distance_angstrom": 2.42}, "N": {"number": 1.556, "distance_angstrom": 2.517}}}, "small_cells": {"asked": 6, "relaxed": 6, "with_hse06": 6, "whose_relaxation_ended_early": 0, "with_crystalline_order": 0}, "run_times": ["a learned potential's quench at 7 K/ps in LAMMPS, 4 melts to a run, 4 runs (399 to 402 atoms): 4,329 to 4,925 s each on 4 vCPUs (AMD EPYC).", "a learned potential's quench of 6 small cells in LAMMPS (79 atoms): 274 s on 4 vCPUs (AMD EPYC).", "r²SCAN relaxation, 6 runs (79 to 81 atoms): 21 to 64 s each on 16 vCPUs (AMD EPYC, Intel Xeon).", "r²SCAN single point, 6 runs (79 to 81 atoms): 5 to 20 s each on 16 vCPUs (AMD EPYC, Intel Xeon).", "HSE06 single point, 6 runs (79 to 81 atoms): 12 to 48 s each on 16 vCPUs (AMD EPYC, Intel Xeon)."]}